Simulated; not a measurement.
{"title": "SiF₂ leaving (*Si)SiF₃, on Si₀.₅Ge₀.₅(100)-(2×1), with one F on each dimer atom (after 2 F₂), at site 6", "sort": "elimination of a divalent product", "process": "chemical etching, by neutral molecules or atoms in a vacuum, with no ions, light or solvent", "equation": "(*Si)SiF₃ → *SiF + SiF₂(g)", "notation": "A star marks an atom that is bound to the rest of the solid, a dot a dangling bond, and (g) one molecule or atom in the gas.", "surface": "Si₀.₅Ge₀.₅(100)-(2×1), with one F on each dimer atom. It was made from the H-ended face, with F in place of each H. The surface had already been through (*GeF)(*Si)₂SiF + F₂(g) → (*Si)₂SiF₂ + *GeF₂. Then came (*Si)₂SiF₂ + F₂(g) → (*Si)SiF₃ + *SiF. Each earlier step gave the lowest such product that a search found, whatever its barrier.", "series": [{"series": "A surface atom hands back one end group and leaves with two (the atom's end groups: F₃; the atom's bonds to the solid: 1; the earlier steps: 2 × F₂; the group that moves: F)", "what_changes": "the surface and its site", "here": "Si₀.₅Ge₀.₅(100)-(2×1), with one F on each dimer atom; site 6; (*Si)SiF₃"}, {"series": "A surface atom hands back one end group and leaves with two (the surface: Si₀.₅Ge₀.₅(100)-(2×1), with one X on each dimer atom; the site: atom 55, (*Si)SiX₃; the atom's end groups: X₃; the atom's bonds to the solid: 1; the earlier steps: 2 × X₂; the group that moves: X)", "what_changes": "the halogen X", "here": "F"}], "method": {"slab": "The slab was cut from the bulk crystal, with 7 atomic layers and an H-capped back. The lowest 2 layers and their H are held. For this record DFT relaxed all but the 32 held atoms of the slab's 84 (Ge₂₈Si₂₈H₁₆F₁₂), in a periodic cell of 11.07 by 11.07 Å at 90° (1.22 nm²) that is 25 Å high. The cell's sides and the held atoms' places were set beforehand, with our DFT code, another plane-wave PAW code.", "dft": "Plane-wave PAW DFT in VASP 6.6.1, with a cutoff of 500 eV, a 2×2 mesh of k-points shifted from Γ by 0.5 and 0.5 of a step, Gaussian smearing of 0.01 eV and a dipole correction. Each gas is one molecule in a box, at the same cutoff. The PAW datasets are VASP's F_GW_new, Ge_GW, Ge_d, H_GW and Si, whose projectors are applied in real space on slabs. Of an element's two, the one with the d shell as valence is for its atoms in the bonds that the search named, those that leave, those bound to N, O or F before the step, and a gas's. Structures were converged on r²SCAN+rVV10's own forces, to 0.03 eV/Å unless a doubt says otherwise, by our optimiser, in which a learned potential only chooses the next point. Each energy is then a single point from a fresh start, with its total moment held at a whole number. Where a closed shell on a slab had orbitals that polarise easily, or a narrow gap, a start with opposed moments was tried too, and a triplet if that won, if the gap was narrow or, in r²SCAN+rVV10, if one atom had filled and empty levels close together. A molecule with a small gap was tried at other total moments. Other methods began from r²SCAN+rVV10's moments, and on a slab kept an open shell's total. The lowest state is given, and that search can miss a lower one. The values in HSE06-D3(BJ), rev-vdW-DF2 and RPBE are such single points on r²SCAN+rVV10's structures, and not those methods' own minima or saddles. RPBE has no dispersion term, so can put a state that dispersion binds, as it does a large adsorbed molecule, far too high. Short launches in RPBE start each run, seed its spins, and print the charges of r²SCAN+rVV10's orbitals, which they then hold still. Their energies and forces, of which VASP can warn, aren't used. HSE06's exact exchange is on VASP's coarser grid (PRECFOCK = Fast), which by an estimate puts about 1% of such cases off by 0.02 to 0.05 eV, or over 10% of a small value.", "search": "Paths were searched with the potential PET-MAD (PET-MAD-S 1.6, learned from r²SCAN without spin), with D3(BJ) added. From 3 choices of reacting atoms it relaxed 240 poses with the bonds half made, tried to climb from 11 of them to saddles, and drove the bonds from 78 other starts, and found 0 paths. A path, or another reaction altogether, may exist. Beside those counts, a second search from 27 new starts, with another learned potential, offered DFT no further path. The lowest product was also sought by a second search, from new starts.", "zero_point_terms": "They are harmonic, from the vibrations of 8 atoms at and around the reacting bonds, with all the others held. DFT's are from central differences of 0.03 Å, which soften the turning of an X–H, so that a free H₂'s or HF's reads up to about 200i cm⁻¹. "}, "known_errors": ["Against seven measured activation energies of eliminations from silanes, halodisilanes and germanes in the gas, r²SCAN+rVV10 with zero-point terms was off by 0.18 eV on average (8%), and missed our mark on the changes between like reactions (0.28 eV off, or about 100% of their mean size). On those molecules ωB97M-V (7%) and CCSD(T) (5%) met our marks. Taking SiF₂, SiCl₂, GeCl₂ or GeBr₂ out of a whole dimer on a perfect (100) terrace needed about twice the energy that their measured desorption temperatures imply (2.1 eV or 93% more, for an assumed prefactor of 10¹⁴ per second), which missed our mark, so a real face probably loses them by another route. These checks, and any counts of repeated searches, are from calculations in our DFT code, another code. The quickest 26 of 28 steps that were searched afresh in both codes had the same sort of outcome, though in one a search found only a part of the path. Their r²SCAN+rVV10 barriers and other energies differed by a mean 0.018 eV (under 2%), and by at most 0.05 eV but for two reaction energies (0.13 and 0.28 eV), whose searches probably found different products. The other 2 weren't compared.", "In a random 44 steps with a whole barrier, a harder search from another seed moved that by a mean 0.04 eV (3%), and lowered no highest saddle by over 0.05 eV, but in two it found only a barrier 0.3 or 0.5 eV (5 or 48%) higher. Of eight with a partial or stray path, it lowered one by 1.05 eV (75% of those barriers' mean). Of 11 with no barrier, it gave a saddle in one. ", "Energies are electronic ones, extrapolated to no smearing, with no zero-point, thermal or entropy terms and no spin–orbit coupling. They hold for this slab and coverage, and the slab's size wasn't varied for this case.", "A surface that earlier steps prepared may not be in its lowest form. ", "The earlier steps leave the group in a pit, where its neighbours' new atoms can press on it, and its leaving relieves that strain. "], "doubts": ["The alloy is one random arrangement, with each layer half Ge and every dimer Si–Ge, whereas Ge gathers at a real face."], "reacting_bonds": {"mechanism_searched": "The reacting Si atom hands F to the Si atom below it, and leaves.", "where_the_product's_search_began": "directly", "bonds_to_form": ["Si47–F83"], "bonds_to_break": ["Si55–F83", "Si55–Si47"]}, "outcome": "No path for this step was found, so the barrier is unknown. The search ended thus: “The search with the potential found no path.” The product is the lowest that a separate search with the potential found, relaxed by DFT.", "values": [{"quantity": "barrier", "definition": "No path was found.", "eV": null}, {"quantity": "reaction energy", "definition": "The energy of the products apart less that of the surface before the step. It's negative where the step releases energy. The surface after is the lowest of 2 relaxed forms.", "eV": {"r²SCAN+rVV10": 2.49, "HSE06-D3(BJ)": 2.37, "rev-vdW-DF2": 2.01, "RPBE": 1.26}, "agreement": "The slab's 3 methods with dispersion agree on the sign, and span 0.48 eV, or 19% of r²SCAN+rVV10's value. RPBE, without dispersion, has the same sign as r²SCAN+rVV10.", "zero_point_term_to_add_eV": {"r²SCAN+rVV10": -0.09}}], "states": {"about": "All of these are r²SCAN+rVV10's, unless a key names another method. An atom's number is its place in the cell, and a bonded neighbour is any atom within about 1.3 times the sum of the covalent radii, which at a saddle can be a mere contact. Energies count from the surface before the step, with any arriving gas far away. A slab's gap and edges are those of the whole thin slab at its k-points, surface states and underside included, so they aren't the material's own. Those points omit Γ, so they can overstate even the slab's gap, and serve only to compare states. Where a molecule has no bound empty level, its LUMO is a state of its box. The dipole is the whole cell's, and is positive where its positive end is on top. Bader's charges are left out where their basins were doubtful, and on a slab with covalent bonds between like atoms, where their signs can mislead. Hirshfeld's are on another scale, and are usually several times smaller. ", "in_order": [{"state": "the surface before the step", "is": "a minimum", "energy_eV": 0.0, "lengths_Å": {"Si47–F83": 3.32, "Si55–F83": 1.59, "Si55–Si47": 2.34}, "bonded_neighbours_Å": {"Si47": "Si55 2.34, Ge50 2.39, Ge39 2.39, Ge38 2.41", "Si55": "F81 1.56, F79 1.58, F83 1.59, Si47 2.34", "F83": "Si55 1.59"}, "hirshfeld_charges_e": {"Si47": 0.0, "Si55": 0.47, "F83": -0.16}, "gap_eV": {"r²SCAN+rVV10": 1.64, "HSE06-D3(BJ)": 2.07}, "band_edges_from_the_vacuum_eV": {"r²SCAN+rVV10": {"highest_filled": -7.15, "lowest_empty": -5.51}, "HSE06-D3(BJ)": {"highest_filled": -7.51, "lowest_empty": -5.44}}, "dipole_e_Å": -1.46}, {"state": "the surface after the step", "is": "a minimum", "lengths_Å": {"Si47–F83": 1.6}, "bonded_neighbours_Å": {"Si47": "F83 1.60, Ge50 2.38, Ge39 2.39, Ge38 2.44", "F83": "Si47 1.60"}, "hirshfeld_charges_e": {"Si47": 0.2, "F83": -0.17}, "gap_eV": {"r²SCAN+rVV10": 1.63, "HSE06-D3(BJ)": 2.06}, "band_edges_from_the_vacuum_eV": {"r²SCAN+rVV10": {"highest_filled": -7.16, "lowest_empty": -5.52}, "HSE06-D3(BJ)": {"highest_filled": -7.48, "lowest_empty": -5.42}}, "dipole_e_Å": -1.47}, {"state": "the leaving gas", "is": "a molecule of SiF₂", "bonded_neighbours_Å": {"Si55": "F79 1.60, F81 1.60"}, "hirshfeld_charges_e": {"Si55": 0.41}, "homo_lumo_gap_eV": {"r²SCAN+rVV10": 4.47, "HSE06-D3(BJ)": 5.39}}]}, "structures": {"about": "Positions in Å of the reacting groups and the atoms that hold them, with the vacuum along +z. The minima and saddles are r²SCAN+rVV10's. The slab is periodic in its plane, so two bonded atoms may be printed a cell apart.", "the surface before the step": "Ge38 11.08 8.44 12.53; Ge39 8.26 11.03 12.59; Si47 9.57 9.61 14.00; Ge50 8.70 7.67 15.07; Si55 9.78 10.96 15.89; F79 8.29 11.01 16.44; F81 10.73 10.46 17.03; F83 10.11 12.48 15.58", "the surface after the step": "Ge38 11.06 8.46 12.56; Ge39 8.28 11.03 12.59; Si47 9.48 9.56 14.05; Ge50 8.67 7.59 15.11; F83 9.76 10.41 15.38"}, "run_times": ["r²SCAN+rVV10 relaxation in VASP, with the learned potential PET-MAD choosing the steps, 2 runs (80 atoms): 588 to 667 s each on 16 vCPUs (AMD EPYC).", "r²SCAN+rVV10 single point in VASP, after a rough start in RPBE, 13 runs (80 to 84 atoms): 256 to 424 s each on 32 vCPUs (AMD EPYC, Intel Xeon).", "search for the lowest product with the learned potential PET-MAD and D3(BJ), 3 runs (82 to 84 atoms): 188 to 322 s each on 16 vCPUs (AMD EPYC, Intel Xeon).", "r²SCAN+rVV10 relaxation of a molecule in VASP, with the learned potential PET-MAD choosing the steps, 2 runs (2 to 3 atoms): 102 to 123 s each on 8 vCPUs (AMD EPYC).", "r²SCAN+rVV10 single point of a molecule in VASP, after a rough start in RPBE, 2 runs (2 to 3 atoms): 89 to 95 s each on 8 vCPUs (AMD EPYC).", "r²SCAN+rVV10 relaxation in VASP, with the learned potential PET-MAD choosing the steps, 11 runs (81 to 84 atoms): 369 to 1,072 s each on 32 vCPUs (AMD EPYC, Intel Xeon).", "relaxations with the learned potential PET-MAD and D3(BJ) (84 atoms): 213 s on 8 vCPUs (AMD EPYC).", "search for the step's paths with the learned potential PET-MAD and D3(BJ), 2 runs (84 atoms): 4,779 to 8,520 s each on 16 vCPUs (AMD EPYC).", "starts for a second search with the learned potential PET-MAD and D3(BJ), 2 runs (84 atoms): 374 to 454 s each on 8 vCPUs (AMD EPYC).", "searches for saddles and their ends with a learned potential, and not DFT, 2 runs (84 atoms): 116 to 145 s each on one shared H100.", "single points on a second search's paths with the learned potential PET-MAD and D3(BJ) (84 atoms): 68 s on 4 vCPUs (AMD EPYC).", "r²SCAN+rVV10 search for saddles and their ends in VASP, with the learned potential PET-MAD choosing the steps (84 atoms): 9,284 s on 32 vCPUs (Intel Xeon).", "first guesses at the step's saddles with the learned potential PET-MAD and D3(BJ) (84 atoms): 271 s on 16 vCPUs (AMD EPYC).", "relaxations with a learned potential, and not DFT (81 atoms): 9 s on one shared H100.", "checks of the proposed structures with the learned potential PET-MAD and D3(BJ) (84 atoms): 33 s on 8 vCPUs (AMD EPYC).", "rev-vdW-DF2 single point of a molecule in VASP, after a rough start in RPBE (3 atoms): 29 s on 8 vCPUs (AMD EPYC).", "RPBE single point of a molecule in VASP, after a rough start in RPBE (3 atoms): 17 s on 8 vCPUs (AMD EPYC).", "HSE06-D3(BJ) single point of a molecule in VASP, after a rough start in RPBE (3 atoms): 22 s on 8 vCPUs (AMD EPYC).", "rev-vdW-DF2 single point in VASP, after a rough start in RPBE, 2 runs (81 to 84 atoms): 298 to 312 s each on 16 vCPUs (Intel Xeon).", "RPBE single point in VASP, after a rough start in RPBE, 2 runs (81 to 84 atoms): 173 to 197 s each on 16 vCPUs (AMD EPYC, Intel Xeon).", "HSE06-D3(BJ) single point in VASP, after a rough start in RPBE, 2 runs (81 to 84 atoms): 1,380 to 3,152 s each on 32 vCPUs (AMD EPYC, Intel Xeon).", "r²SCAN+rVV10 force constants by finite differences in VASP, 2 runs (81 to 84 atoms): 4,295 to 6,664 s each on 32 vCPUs (AMD EPYC).", "r²SCAN+rVV10 force constants by finite differences in VASP (3 atoms): 352 s on 8 vCPUs (AMD EPYC)."]}